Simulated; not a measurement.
{"material": "amorphous Si₆₅Na₂₂Ba₁₃ oxide", "nominal_atomic_percent": {"Ba": 5.12, "Na": 8.66, "O": 60.63, "Si": 25.59}, "how_its_cells_were_made": "The learned potential PET-MAD-S 1.6 cooled 6 melts of about 99 atoms (starting temperature 3700 to 4200 K) at 81 to 93 K/ps, with its pressure corrected to DFT's, to 45% of their starting temperature, and then to 300 K in a few ps. VASP, in r²SCAN+rVV10 without spin, then relaxed each glass's atoms and volume at 0 K. Springs kept the hot anions from pairing. So fast a quench leaves more disorder than a real glass has, and the composition may really crystallise or unmix.", "cell": "Number 4 of 6. One cell's values scatter about the glass's.", "atoms_in_the_cell": {"Ba": 5, "Na": 8, "O": 59, "Si": 25}, "structure": {"method": "A learned potential's quench, last relaxed in r²SCAN+rVV10 by our DFT code.", "cubic_cell_side_angstrom": 11.419, "positions_angstrom": {"Ba": [[3.6, 2.79, 8.24], [10.51, 9.71, 0.49], [5.92, 0.48, 5.79], [2.38, 6.94, 6.9], [4.02, 8.33, 0.17]], "Na": [[9.6, 3.35, 0.09], [6.69, 3.47, 2.41], [7.63, 5.92, 0.9], [8.09, 5.09, 9.29], [1.22, 8.37, 3.11], [10.09, 7.94, 8.24], [8.45, 10.88, 8.47], [8.96, 9.14, 4.61]], "O": [[7.44, 3.78, 0.01], [7.3, 1.11, 10.86], [9.69, 2.88, 4.63], [5.34, 2.87, 6.18], [5.8, 8.57, 9.41], [7.86, 5.34, 3.01], [10.42, 0.72, 0.24], [8.12, 10.94, 1.5], [0.27, 6.38, 8.15], [9.73, 3.18, 7.14], [3.91, 0.39, 7.46], [5.67, 5.37, 5.27], [7.78, 9.93, 10.55], [4.07, 9.13, 7.5], [0.62, 3.64, 8.23], [3.06, 10.26, 9.51], [4.72, 7.8, 4.9], [0.26, 5.79, 3.12], [3.39, 4.66, 6.36], [10.61, 9.72, 3.02], [6.27, 0.72, 2.83], [3.15, 3.4, 11.0], [0.76, 7.41, 5.1], [0.59, 2.75, 11.11], [4.22, 3.69, 3.94], [6.69, 9.9, 7.26], [1.68, 10.31, 7.23], [11.18, 10.72, 5.44], [1.56, 3.52, 3.67], [8.26, 11.25, 4.27], [1.47, 10.75, 3.44], [5.66, 9.56, 3.05], [9.68, 6.88, 4.34], [6.56, 7.78, 0.29], [1.47, 4.65, 1.23], [8.6, 1.89, 2.52], [10.34, 1.84, 9.3], [3.38, 8.27, 2.65], [3.72, 10.17, 4.62], [5.84, 2.86, 9.43], [5.71, 10.71, 0.62], [1.76, 9.96, 0.31], [5.34, 2.34, 0.61], [5.84, 7.3, 7.14], [1.49, 5.13, 10.08], [10.97, 0.99, 3.35], [7.32, 7.28, 4.9], [3.29, 0.8, 11.21], [1.06, 0.45, 9.93], [8.45, 4.98, 5.64], [10.23, 4.82, 9.87], [10.75, 3.42, 2.28], [8.33, 7.5, 9.64], [3.81, 11.28, 2.33], [3.01, 1.35, 4.34], [3.08, 2.38, 1.94], [0.23, 1.2, 7.15], [10.5, 10.23, 7.95], [11.04, 4.95, 5.54]], "Si": [[1.63, 3.98, 11.19], [5.89, 6.92, 5.57], [4.33, 8.86, 3.75], [3.17, 10.48, 7.88], [7.17, 8.32, 10.34], [0.66, 4.33, 2.59], [0.15, 10.94, 7.02], [11.18, 6.3, 4.61], [10.03, 2.27, 3.2], [5.38, 10.93, 2.2], [4.64, 4.13, 5.52], [2.99, 2.76, 3.5], [11.3, 10.89, 3.84], [9.73, 4.02, 5.76], [2.25, 11.05, 10.69], [11.29, 1.38, 10.55], [2.94, 11.27, 3.71], [7.93, 0.43, 2.87], [8.27, 6.03, 4.36], [5.67, 8.81, 7.8], [0.14, 5.08, 9.06], [7.24, 11.09, 0.12], [3.75, 2.17, 0.49], [6.5, 2.62, 10.83], [10.97, 2.45, 7.92]]}}, "density": {"method": "The volume that VASP's r²SCAN+rVV10 gave after the learned potential's quench.", "known_error": "It was 4% from the measured density (root mean square) in 45 oxide glasses and dense films.", "g_per_cm3": 2.81}, "thermal_conductivity": {"method": "Calculated by the harmonic theory of Allen and Feldman, in r²SCAN+rVV10 without spin, by our plane-wave PAW DFT code. That relaxed the cell's atoms again at its volume, to 0.003 eV/Å, and found its force constants by perturbation theory, at 500 eV and Γ. They were interpolated to 4×4×4 wavevectors, with the long-ranged forces of the Born charges. A mode's diffusivity sums its couplings to the others by the heat flux, and we gave that sum's delta function a Gaussian's standard deviation of 1.3 meV, which is four spacings of the lower half of the modes. The modes have Bose–Einstein statistics, and the structure is frozen at every temperature. Anharmonicity, the long free paths of sound waves, any electrons' heat and a film's interfaces are left out.", "known_error": "It usually reads low, and it failed its check on films. For about 55 bulk oxide glasses at room temperature, it gave a median 0.8 of the measured value, and 0.65 to 1.1 for eight in ten. About a quarter of those were measured as diffusivities, which we multiplied by our own heat capacities. For 19 oxide and nitride films the median was 0.8 too, but that range was 0.5 to 1.6, and it predicted the changes between one laboratory's films no better than assuming none. In–Zn and In–Ga–Zn oxides read 0.45 to 0.75, and no oxide of Hf or Zr could be checked. Other temperatures are nearly unchecked, and the cold values can be much lower still, as Si₃N₄'s was at 100 K.", "at_300_k_w_per_m_k": 0.617, "along_x_y_and_z_at_300_k_w_per_m_k": [0.648, 0.589, 0.615], "by_temperature_w_per_m_k": {"100 K": 0.341, "150 K": 0.45, "200 K": 0.524, "250 K": 0.577, "300 K": 0.617, "400 K": 0.673, "500 K": 0.709, "600 K": 0.733}}, "dielectric_response": {"method": "Perturbation theory in r²SCAN+rVV10 by our DFT code, on a shifted 2×2×2 mesh, with the ions' part from the harmonic modes at Γ. One soft mode can dominate that part in a cell.", "known_error": "These weren't themselves checked against measurements. In 356 oxide cells both constants were a median 2% above those of a method in VASP, whose static constant erred by about 25% against measured oxides. That one was 1.6 to 1.8 times too high for five of nine films with much La or Zr, and only 0.4 to 0.6 of the four highest measured constants, those of Nb₂O₅, SrTa₂O₆, LaLuO₃ and a bismuth borate.", "electronic_dielectric_constant": 2.33, "static_dielectric_constant": 5.89, "mean_born_charges_e": {"Ba": 2.51, "Na": 1.1, "O": -1.65, "Si": 3.04}}, "run_times": ["r²SCAN+rVV10 relaxation, perturbation theory with a field and Allen–Feldman sums in our DFT code (97 atoms): 448 s on 16 vCPUs (AMD EPYC)."]}